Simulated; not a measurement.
{"formula": "Rh2CuGa", "space_group": "Fm-3m", "property": "surface energy and work function", "of": {"face": "(1 1 1)", "terminations": ["half a plane of Rh, with Cu at 0.86 Å beneath it as cut", "half a plane of Rh, with Ga at 0.86 Å beneath it as cut"]}, "method": {"name": "r²SCAN on a slab", "program": "dft", "known_error": "In our r²SCAN tests, work functions were 0.2 eV too low on average and up to 0.7 (37 faces of 16 crystals), and five elements' mean surface energies within 21% of measurement; compounds' are untested."}, "notes": ["The surface stress is rough: in our test on one face of a metal, it went from 0.8 to 1.9 N/m with the mesh and the thickness.", "The cut leaves half of one plane on each side, and a face that ends in a whole plane can have very different values.", "The cut breaks 19.7 Cu–Ga (2.97 Å), 19.7 Rh–Cu (2.57 Å), 19.7 Rh–Ga (2.57 Å) and 19.7 Rh–Rh (2.97 Å) bonds per nm², for the two new faces together.", "The slab's two sides differ, so its energy and stress are their means, and any pair of numbers is in the order of the terminations.", "The slab is bare and stoichiometric. A learned potential (PET-OMat) chose its cut and starting positions, from which r²SCAN relaxed it, with its middle held. A reconstruction may have been missed, and no other thickness was tried."], "values": {"mean_surface_energy_J_per_m2": 2.32, "work_function_eV": [4.61, 4.62], "mean_tensile_surface_stress_averaged_over_directions_N_per_m": 1.9, "outer_atoms_move_out_from_slab_middle_A": [{"Rh": -0.32}, {"Rh": -0.21}]}, "structure": {"cell": {"a": 5.936}, "sites": [["Rh", "8c", 0.25, 0.25, 0.25], ["Cu", "4a", 0, 0, 0], ["Ga", "4b", 0.5, 0.5, 0.5]], "relaxed_in": "r²SCAN", "starting_structure": "a calculated one from the Materials Project", "slab": {"atoms": 40, "thickness_A": 17.1, "surface_cell": {"a": 4.2, "b": 7.27, "gamma": 90.0}}}, "ground_state": {"method": "r²SCAN", "program": "dft", "energy_above_hull_meV_per_atom": 18, "magnetic_order": "none"}, "notes_on_the_results": {"notes": ["Another cut of this face gives 2.39 J/m², as the mean of its two sides.", "Another cut of this face gives 2.32 J/m²."]}, "run_times": {"this_property": ["The learned potential PET-OMat, first guess at the structure, which DFT may not use (4 atoms): 7 s on 4 vCPUs (AMD EPYC).", "The learned potential PET-OMat, screening and relaxations of candidate slabs, 3 runs (at most 112 atoms): from 27 s (1 face) to 51 s (7 faces) on 16 vCPUs, summing to 1.9 min.", "r²SCAN relaxation in a fixed cell, 5 runs (cell with vacuum): from 13 s (20 atoms, 81 k-points, 5 steps) to 1.9 min (40 atoms, 45 k-points, 5 steps) on 16 vCPUs, summing to 4.2 min.", "r²SCAN single point, 6 runs: from 34 s (20 atoms, 169 k-points, cell with vacuum) to 3.9 min (40 atoms, 104 k-points, cell with vacuum) on 16 vCPUs (Intel Xeon), summing to 8.3 min.", "r²SCAN single point, 3 runs (4 atoms): from 50 s (3,211 k-points) to 1.8 min (4,030 k-points) on 4 vCPUs (Intel Xeon), summing to 4.0 min.", "Together these used 4.1 vCPU-hours.", "These runs were for 5 cuts of its faces together."]}}